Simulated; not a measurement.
{"step": "H2* → 2 H*", "covered_by": "Cl*, 6 in the cell, or 5.6 a nm²", "face": "Rh(211)", "about": "Part of a network of reactions for the thermal atomic layer deposition of Rh on itself. The slab was cut from the crystal at rev-vdW-DF2's lattice (a = 3.811 Å), and is 8.4 Å thick, with its lowest 50% of atoms held. It has (111) terraces three atoms wide, between (100) steps. In rev-vdW-DF2's tests of this slab with Cl, CO and an adatom, a finer k-mesh than the energies' moved an energy of adsorption by up to 0.02 eV (1.3%), a wider cell (where the site was the same) by 0.006 eV (0.4%), and more held layers by 0.03 eV (1.7%), where the percentages are of those energies' mean size. The clean slab has no moment in rev-vdW-DF2, but r²SCAN+rVV10 has a magnetic state that is 2 meV an atom lower, which isn't used.", "method": "Plane-wave PAW DFT in our DFT code. rev-vdW-DF2 made the structures and vibrations, from starts that learned potentials proposed, and r²SCAN+rVV10, optB88-vdW and RPBE are single points on those structures. optB88-vdW is close kin to rev-vdW-DF2, so their agreement shows little. RPBE has no dispersion, so it binds large fragments too weakly, to the slab and to each other. A star marks what is adsorbed. Energies are electronic, with no zero-point energy unless they say so. PET-MAD ran with D3 dispersion. The slab is Rh72, with its lowest 36 atoms held, in a cell of 1.07 nm² by 22.5 Å, with a dipole correction. Its k-mesh is 2×2 shifted for structures and 3×3 for energies, which are extrapolated from a Gaussian smearing of 0.2 eV. Each energy had a search for lower electronic states. rev-vdW-DF2's also tested for a magnet, and the other methods have spin only where it found one. In a bond or a structure the slab's atoms are marked (s) and the layer's (l), and z is from the slab's highest atom under the layer alone. Atoms count as bonded within 1.22 times the sum of their covalent radii plus 0.1 Å, and hollows of different stacking aren't told apart. Wavenumbers are with the slab held still, so by the reduced mass the stretch of a bond to one of its atoms is too low, by up to about half where that atom is much the lighter. The layer is held still too, so the stretch of a heavy atom's bond to one of its light atoms can be several times too low. The layer's copies are spectators, and whatever the equation names is added to them. Every structure has that same count, which stay whole on the slab but are arranged anew, and its energy is taken against the layer alone, as its own search arranged it, which needn't be the lowest way. What is added can squeeze the spectators into the rest of a small cell, which can cost more than on a wide face at this coverage. Only a metal atom that is added, bare or in a complex, may bond to spectators, and not if one of its ligands is their like. Any other bond to one counts as another species, and so as another step. Whether such a layer would form, or last at a process's temperature, isn't tested here. Each reactant and product is at its lowest found, in a cell of its own with the whole layer. But H2* was sought by landing the free molecule, so a lower form may lie behind a barrier. A path may pass through such a form, and the values still count from the given one.", "the_layer_alone_in_rev-vdW-DF2": {"copies_by_their_bonds": {"Cl to 3 Rh": 3, "Cl to 2 Rh": 3}}, "search": "The learned potential PET-MAD began 18 scans and 40 guesses with the bonds half made, tried tops in 80 further arrangements of the spectators, and refined the lowest. DFT tried 3 of its lowest paths, and a lower one may exist. Moves between sites, of the spectators too, are taken to be faster than the step.", "known_errors": ["Against 15 barriers of small molecules on Ru, Rh, Ir and NiAl, derived from measurements (three are those of functionals that match molecular beams, one of them RPBE), the mean absolute error was 0.41 eV (46% of the mean size) in rev-vdW-DF2, 0.50 (55%) in r²SCAN+rVV10, 0.35 (39%) in optB88-vdW and 0.16 (18%) in RPBE. On average rev-vdW-DF2 put the 7 from the gas 0.56 eV (77%) too low, the 5 splittings on the surface 0.29 eV (31%) too low and the 3 recombinations 0.28 eV (22%) too high. In rev-vdW-DF2, 29 differences between them of over 0.2 eV (0.87 on average) were 58% off, and 86% had the right sign. So rev-vdW-DF2 missed our pass mark (0.2 eV and 25%, with differences under 50% off and 85% right in sign). RPBE met it. Trends between faces are barely tested. No measured case had a halogen, a precursor or a large ligand, or was on Mo or a silicide.", "That check is of clean faces. Among spectators only two values were checked, water's binding among O on Ru and CO's barrier to burning among O on Rh (with 0.44 of a layer, against the measured 0.5), and the mean absolute error was 0.18 eV (20% of the mean size) in rev-vdW-DF2, 0.33 (37%) in r²SCAN+rVV10, 0.18 (21%) in optB88-vdW and 0.27 (30%) in RPBE. These are too few for a pass.", "A lower arrangement may exist. A fragment that is no step's reactant has seldom had such a start.", "Of 161 random states and tops on covered faces, a search twice as long from another seed found one lower by over 0.1 eV for 29 (18%), by 1.12 eV at most, and only a higher one for 25. It found one for 1 of the 2 that had none.", "In 14 random cases with no spin in the narrower cells, VASP's r²SCAN+rVV10 gave the saddles' heights over their two ends within 0.008 eV of this program's on average (1.0% of their mean size), and 0.04 eV at worst."], "outcome": "The top is a saddle that was converged on DFT's forces, with a negative curvature along its mode. DFT relaxations from its two sides gave the structures before and after it. Those could stop at 0.05 eV/Å, so either may be a shelf and no true minimum.", "top_above_the_reactants_eV": {"covered": {"rev-vdW-DF2": -0.01, "r²SCAN+rVV10": -0.03, "optB88-vdW": 0.05, "RPBE": 0.04, "range": "0.08 eV, of values near zero (0.08 eV without RPBE)"}, "clean": {"rev-vdW-DF2": 0.01, "r²SCAN+rVV10": 0.0, "optB88-vdW": 0.03, "RPBE": 0.02}}, "top_above_the_free_molecule_eV": {"covered": {"rev-vdW-DF2": -0.28, "r²SCAN+rVV10": -0.47, "optB88-vdW": -0.17, "RPBE": 0.03, "range": "0.50 eV, 211% of their mean size (0.30 eV without RPBE)", "signs": "too near zero to tell"}, "clean": {"rev-vdW-DF2": -0.58, "r²SCAN+rVV10": -0.76, "optB88-vdW": -0.5, "RPBE": -0.36}}, "top_above_the_products_eV": {"covered": {"rev-vdW-DF2": 0.48, "r²SCAN+rVV10": 0.51, "optB88-vdW": 0.51, "RPBE": 0.48, "range": "0.03 eV, 6% of their mean size (0.03 eV without RPBE)"}, "clean": {"rev-vdW-DF2": 0.55, "r²SCAN+rVV10": 0.6, "optB88-vdW": 0.55, "RPBE": 0.5}}, "reaction_energy_eV": {"covered": {"rev-vdW-DF2": -0.49, "r²SCAN+rVV10": -0.54, "optB88-vdW": -0.45, "RPBE": -0.44, "range": "0.10 eV, 21% of their mean size (0.09 eV without RPBE)", "signs": "agree"}, "clean": {"rev-vdW-DF2": -0.54, "r²SCAN+rVV10": -0.6, "optB88-vdW": -0.52, "RPBE": -0.48}}, "rise_of_the_top_from_the_clean_face_eV": {"rev-vdW-DF2": 0.29, "r²SCAN+rVV10": 0.28, "optB88-vdW": 0.33, "RPBE": 0.38, "range": "0.10 eV, 31% of their mean size (0.05 eV without RPBE)", "signs": "agree"}, "entrance": "PET-MAD pressed the molecule through the layer onto the slab and lifted it off in several ways, and DFT relaxed only the highest point of the lowest one or two, with the height of its centre held and springs that keep its bonds from stretching far, which can raise it. A point whose layer then moved by over 0.8 Å is passed over, so the easiest way in may be lower. It lay 4.0 Å from the slab, and at 0.05 eV against the free molecule in rev-vdW-DF2. So no clear barrier over the gas was seen, but the potential may hide one further in. The layer moved by up to 0.3 Å in that relaxation, so a point further in may lie higher.", "rates": {"about": "By transition-state theory, at kT/h over the highest in free energy of the top and the two sides, with no tunnelling, diffusion or count of equivalent paths. Where two fragments meet, a constant is per site, and is to be multiplied by both coverages. The adsorbate's atoms vibrate harmonically on a rigid slab, with imaginary modes and those under 50 cm⁻¹ raised to that, which understates the entropy of what is loosely bound. They leave out the layer's own vibrations and the entropy of its arrangements.", "°C": [200, 300, 400], "forward": {"rev-vdW-DF2_zero_point_change_to_the_top_eV": -0.08, "rev-vdW-DF2_prefactor_over_the_top_at_300_°C_per_s": "6.1e+12", "log10_rate_constant_per_s": {"rev-vdW-DF2": [13.0, 13.1, 13.1], "r²SCAN+rVV10": [13.0, 13.1, 13.1], "optB88-vdW": [13.0, 13.0, 13.0], "RPBE": [13.0, 13.1, 13.1], "range": [0.0, 0.1, 0.1], "range_without_RPBE": [0.0, 0.1, 0.1]}}, "backward": {"rev-vdW-DF2_zero_point_change_to_the_top_eV": -0.06, "rev-vdW-DF2_prefactor_over_the_top_at_300_°C_per_s": "2.0e+13", "log10_rate_constant_per_s": {"rev-vdW-DF2": [8.1, 9.1, 9.9], "r²SCAN+rVV10": [7.5, 8.7, 9.5], "optB88-vdW": [8.4, 9.4, 10.0], "RPBE": [8.6, 9.6, 10.3], "range": [1.1, 0.9, 0.8], "range_without_RPBE": [0.9, 0.7, 0.5]}}, "from_the_gas": {"about": "Of an ideal gas that is trapped at every collision, and then either leaves or takes this step, on 15 sites a nm². It assumes a free way to where the path begins, which may be a ready hole in the layer, so the real chance may be orders of magnitude lower.", "collisions_per_site_and_s_at_10_Pa": [57000.0, 52000.0, 48000.0], "log10_chance_per_collision_if_the_way_in_is_free": {"rev-vdW-DF2": [0.0, -0.1, -0.1], "r²SCAN+rVV10": [0.0, 0.0, 0.0], "optB88-vdW": [-0.1, -0.2, -0.2], "RPBE": [-1.7, -1.5, -1.3], "range": [1.7, 1.5, 1.3], "range_without_RPBE": [0.1, 0.2, 0.2]}}}, "in_rev-vdW-DF2": {"apart": {"H2*": "H to 1 Rh (×2)", "H*": "H to 2 Rh"}, "along_the_path": {"before": {"eV_against_the_top_on_the_structures_mesh": -0.06, "parting_H1–H2_Å": 0.89, "bonded": "H to 1 Rh (×2)"}, "top": {"eV_against_the_top_on_the_structures_mesh": 0.0, "parting_H1–H2_Å": 1.15, "bonded": "H to 1 Rh (×2)"}, "after": {"eV_against_the_top_on_the_structures_mesh": -0.4, "parting_H1–H2_Å": 2.6, "bonded": "H to 3 Rh (×2)"}}, "at_the_top": {"bonds_to_the_slab_Å": {"H1–Rh(s)": [1.65], "H2–Rh(s)": [1.62]}, "bader_charge_e": 0.01, "bader_charges_e": {"H1": 0.02, "H2": -0.01}, "work_function_eV": {"the_layer_alone": 5.68, "with_it": 5.64}, "wavenumbers_cm-1": "717i 212 314 354 1749 1928", "to_the_nearest_spectators_Å": ["H2–Cl(l) 3.32", "H1–Cl(l) 3.36", "H1–Cl(l) 3.94"], "structure_Å": "H1 0.00 0.00 0.26; H2 0.17 0.96 0.87; Rh(s) 0.50 1.26 -0.68; Cl(l) 2.24 3.37 1.83; Cl(l) 0.51 -3.02 1.64; Cl(l) -3.67 0.42 1.62"}}, "notes": ["Where a top lies below the reactants or the products, the barrier is only the rise to the higher of those."], "doubts": ["Some of these results are doubtful; see the notes after them."], "notes_on_the_results": {"doubts": ["On PET-MAD 13 of 40 starts of H2* on the clean face broke up, so it may split as it lands. Its state is only the lowest that stayed whole."]}, "run_times": ["a search for a fragment's layers with the learned potential PET-MAD (90 atoms): 3,252 s on 16 vCPUs (AMD EPYC).", "anneals by molecular dynamics, and relaxations with a learned potential, and not DFT (78 atoms): 102 s on one shared H100.", "relaxations with a learned potential, and not DFT (78 atoms): 1 s on one shared H100.", "rev-vdW-DF2 relaxation of a slab in our DFT code, 4 runs (78 atoms): 85 to 139 s each on 16 vCPUs (AMD EPYC).", "rev-vdW-DF2 single point on a slab in our DFT code, with a search for lower electronic states, 4 runs (78 to 80 atoms): 28 to 529 s each on 16 vCPUs (AMD EPYC, Intel Xeon).", "a search for a fragment's poses with the learned potential PET-MAD (74 atoms): 279 s on 16 vCPUs (AMD EPYC).", "a search for a step's saddles with the learned potential PET-MAD, 2 runs (74 to 80 atoms): 932 to 2,005 s each on 16 vCPUs (AMD EPYC, Intel Xeon).", "a search for a fragment's poses among spectators with the learned potential PET-MAD (80 atoms): 516 s on 16 vCPUs (AMD EPYC).", "rev-vdW-DF2 search for a saddle and its ends in our DFT code, with the learned potential PET-MAD choosing the steps (80 atoms): 599 s on 16 vCPUs (AMD EPYC).", "r²SCAN+rVV10 single point on a slab in our DFT code, with a search for lower electronic states, 2 runs (78 to 80 atoms): 156 to 439 s each on 16 vCPUs (AMD EPYC, Intel Xeon).", "optB88-vdW single point on a slab in our DFT code, with a search for lower electronic states, 2 runs (78 to 80 atoms): 40 to 44 s each on 16 vCPUs (AMD EPYC).", "RPBE single point on a slab in our DFT code, with a search for lower electronic states, 2 runs (78 to 80 atoms): 46 to 61 s each on 16 vCPUs (AMD EPYC, Intel Xeon).", "rev-vdW-DF2 force constants of an adsorbate by finite differences in our DFT code (80 atoms): 229 s on 16 vCPUs (AMD EPYC)."]}